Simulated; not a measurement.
{"formula": "LiRhI4", "space_group": "C2/m", "property": "effective masses", "method": {"name": "r²SCAN+rVV10 without spin–orbit coupling or phonons, as the bare bands' conductivity masses, averaged over each edge's carriers at 300 K", "program": "The DFT code and BoltzTraP2 26.3.1", "known_error": "We have no test on the edges of a gap that may lie between d levels, whose masses depend strongly on the functional."}, "notes": ["The layers lie in the bc plane.", "A carrier's mass is the harmonic mean over directions.", "The distance to the next band is the least at one k-point, among the states within 0.1 eV of the edge.", "Spin–orbit coupling on its heavy atoms can change the masses markedly.", "Coordinates of k are in the reciprocal axes of the conventional cell."], "caution": "Some of these results are doubtful; see the notes after them.", "values": {"electron_mass_mₑ": 1.1, "electron_masses_by_direction_mₑ": {"along b": 0.45, "at 18° from a": 2.7, "at 18° from the normal to the ab plane": 6.2}, "electron_mass_within_layers_mₑ": 0.82, "electron_density_of_states_mass_mₑ": 4.6, "effective_density_of_conduction_states_at_300_K_per_cm3": 2.4e+20, "conduction_bottom_at": "near k = (0.89, 0.26, 0.22)", "distance_to_the_next_conduction_band_eV": 0.37, "hole_mass_mₑ": 0.84, "hole_masses_by_direction_mₑ": {"along b": 0.4, "at 27° from [101]": 1.2, "at 6° from [10−1]": 4.0}, "hole_mass_within_layers_mₑ": 0.65, "hole_density_of_states_mass_mₑ": 1.2, "effective_density_of_valence_states_at_300_K_per_cm3": 3.3e+19, "valence_top_at": "zone-boundary point k = (1, 0, 0)", "distance_to_the_next_valence_band_eV": 0.47}, "structure": {"cell": {"a": 12.917, "b": 3.994, "c": 7.066, "beta": 99.96}, "sites": [["Li", "2a", 0, 0, 0], ["Rh", "2d", 0, 0.5, 0.5], ["I", "4i", 0.1161, 0, 0.3905], ["I", "4i", 0.375, 0, 0.1503]], "relaxed_in": "r²SCAN+rVV10", "starting_structure": "a calculated one from the Alexandria database"}, "ground_state": {"method": "r²SCAN+rVV10", "program": "dft", "energy_above_hull_meV_per_atom": 34, "magnetic_order": "none"}, "notes_on_the_results": {"notes": ["The gap of these bands, 0.61 eV, is well under HSE06's with spin–orbit coupling, 1.24, but HSE06 can overstate the gaps of such compounds, so either may be the nearer.", "The remaining notes are on the crystal's structure and ground state.", "In our tests on compounds of Rh, Ir, Pd, Pt or Au with oxygen or a halogen, so narrow a gap in r²SCAN+rVV10 was typically 45 to 65% narrower than HSE06's, which may itself be too wide."]}, "run_times": {"this_property": ["r²SCAN+rVV10 single point with band energies, 2 runs (6 atoms, 128 k-points): 13 s (bands at 1 k-point) and 21 s (bands at 91 k-points) on 4 vCPUs (Intel Xeon).", "r²SCAN+rVV10 single point with band energies, 4 runs (6 atoms, 128 k-points): from 7 s (bands at 285 k-points) to 17 s (bands at 320 k-points) on 16 vCPUs (Intel Xeon), summing to 47 s.", "BoltzTraP2, band interpolation and Boltzmann transport (6 atoms, 5 bands, 596 irreducible k-points): 6 s on 4 vCPUs (AMD EPYC).", "Together these used 15 vCPU-minutes."]}}